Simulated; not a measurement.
{"formula": "Rh2RuIrSe8", "space_group": "P2/m", "property": "Bader charges", "method": {"name": "r²SCAN, with Bader's analysis of the density", "program": "our DFT code", "known_error": "In our tests on over 100 crystals, our DFT code's and VASP's mean charges of an element differed by 0.01 e in the median, and by about 0.3 e at most, in perchlorates, where our DFT code's match a calculation with all the electrons."}, "notes": ["Sites are numbered by element in the order of the structure's list, and are given only where an element's atoms differ by 0.05 e or more.", "A Bader charge is not an oxidation state: in a salt it's usually smaller, and in an alloy it also counts how the atoms share the space.", "Our own script averages the atoms' charges, and gives any maximum of the density on a bond between two like atoms of a non-metal or metalloid to those atoms.", "Electrons between the atoms, as in an electride, count as an atom's unless the density has a maximum there.", "The values leave out spin–orbit coupling."], "values": {"mean_charges_e": {"Rh": 0.26, "Ru": 0.42, "Ir": 0.22, "Se": -0.14}, "charges_of_unlike_sites_e": {"Se1": -0.16, "Se2": -0.11, "Se3": -0.16}, "mean_basin_volumes_Å3": {"Rh": 15.9, "Ru": 15.6, "Ir": 17.8, "Se": 20.6}}, "structure": {"cell": {"a": 5.041, "b": 7.599, "c": 5.996, "beta": 90.27}, "sites": [["Rh", "2i", 0, 0.2489, 0], ["Ru", "1g", 0.5, 0, 0.5], ["Ir", "1h", 0.5, 0.5, 0.5], ["Se", "2m", 0.2887, 0, 0.8713], ["Se", "2n", 0.2848, 0.5, 0.8734], ["Se", "4o", 0.2202, 0.248, 0.372]], "relaxed_in": "r²SCAN", "starting_structure": "a calculated one from the Alexandria database"}, "ground_state": {"method": "r²SCAN", "program": "our DFT code", "energy_above_hull_meV_per_atom": 71, "magnetic_order": "none"}, "run_times": {"this_property": ["Our DFT code, r²SCAN single point with Bader charges (12 atoms, 400 k-points): 30 s on 16 vCPUs (Intel Xeon)."]}}